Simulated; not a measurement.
{"formula": "TbMo2SbO9", "space_group": "C2/c", "property": "band gap", "method": {"name": "HSE06, without phonons or spin–orbit coupling, but for the values that name the coupling", "program": "our DFT code"}, "notes": ["HSE06's band edges were sought on its k-mesh, at points where the ground state's bands lie at or near their edges, and where its own levels pointed to a narrower gap. So a place that symmetry doesn't fix is usually taken from those bands, and is only rough.", "Real 4f levels can lie within the gap, and absorb light below it.", "Coordinates of k are in the reciprocal axes of the conventional cell.", "The remaining notes are on the crystal's structure and ground state.", "Tb is calculated as trivalent, with its 4f electrons held in the core, so their moment and levels are left out. Its PAW file is pslibrary's, regenerated with an added f projector that was set by agreement with VASP.", "The ground state's values with spin–orbit coupling are our DFT code's without it, plus the changes that VASP finds in r²SCAN, since our DFT code can't add it with our PAW files that hold 4f electrons in the core."], "values": {"band_gap_eV": 4.23, "gap_type": "indirect", "valence_top_at": "Γ", "conduction_bottom_at": "near k = (0.42, 0, 0.09)", "least_direct_gap_eV": 4.28, "least_direct_gap_at": "near k = (0.36, 0, 0.1)", "band_gap_with_spin_orbit_eV": 4.22, "least_direct_gap_with_spin_orbit_eV": 4.27}, "structure": {"cell": {"a": 12.929, "b": 14.146, "c": 10.74, "beta": 123.87}, "sites": [["Tb", "4e", 0, 0.1256, 0.25], ["Tb", "4e", 0, 0.6715, 0.25], ["Mo", "8f", 0.1534, 0.1064, 0.0268], ["Mo", "8f", 0.2464, 0.1881, 0.6959], ["Sb", "8f", 0.1351, 0.4826, 0.5348], ["O", "8f", 0.0183, 0.4419, 0.601], ["O", "8f", 0.0805, 0.0147, 0.899], ["O", "8f", 0.0835, 0.2137, 0.935], ["O", "8f", 0.1183, 0.2623, 0.2735], ["O", "8f", 0.135, 0.0878, 0.176], ["O", "8f", 0.1403, 0.1646, 0.5055], ["O", "8f", 0.1788, 0.2689, 0.7547], ["O", "8f", 0.1877, 0.4085, 0.9234], ["O", "8f", 0.2124, 0.4225, 0.2007]], "relaxed_in": "r²SCAN", "starting_structure": "a calculated one from the Materials Project"}, "ground_state": {"method": "r²SCAN", "program": "our DFT code", "energy_above_hull_meV_per_atom": 0, "band_gap_eV": 3.45, "band_gap_with_spin_orbit_eV": 3.44, "magnetic_order_without_4f_moments": "none"}, "notes_on_the_results": {"notes": ["At their nearest, the two edges' k-points lie 0.29 Å⁻¹ apart.", "The gap with spin–orbit coupling is HSE06's, less the 0.01 eV that the coupling takes from the gap in VASP's r²SCAN on this structure. That is only an estimate. The least direct gap with it is estimated in the same way. The coupling can't be added in our DFT code, since our PAW files with 4f electrons in the core are only scalar-relativistic.", "The remaining notes are on the crystal's structure and ground state.", "Tb's filled 4f level can really lie above the anions' bands, and narrow the gap greatly. Tb₂O₃'s measured optical gap is 3.8 eV (quoted by Gillen et al., arXiv:1208.0503), while in our test HSE06 gave 5.1 with Tb's 4f shell frozen."], "on_the_method": {"known_error": "In our tests on 35 oxides of early transition metals to which it gave over 4 eV, HSE06's gap was always wider than the measured one, mostly an edge of absorption, by 1.0 eV on average."}}, "run_times": {"this_property": ["Our DFT code, HSE06 single point with band energies (52 atoms, 8 k-points, bands at 5 k-points): 11 min on 32 vCPUs (Intel Xeon)."]}}